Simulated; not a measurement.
{"property": "adsorption energy", "adsorbate": "TiI4", "adsorbate_name": "titanium tetraiodide", "adsorbate_formula": "I4Ti", "surface": "bare TiN(100)", "series": ["Adsorption of compounds of Ti on bare TiN(100), changing the ligands", "Adsorption of the compounds MI4 on bare TiN(100), changing the central atom M", "Adsorption of TiI4 on the metals, nitrides and oxides that meet in selective deposition, changing the surface"], "definition": "The energy of the slab with one adsorbate, less those of the relaxed clean slab and the free adsorbate, so that a negative one means binding. It has no zero-point, thermal or spin–orbit term.", "method": "Plane-wave PAW DFT in our DFT code, with a dipole correction and Gaussian smearing of 0.2 eV, extrapolated to none. r²SCAN+rVV10 relaxed the slabs at a cutoff of 570 eV with a shifted 2×2 mesh, and their energies are single points with a Γ-centred 3×3 mesh. rev-vdW-DF2 and vdW-DF2 each relaxed the lowest structure and its references again, with no search of its own (so a looser form may be lower in it) and with the slab scaled to its own lattice, at 510 eV (570 for vdW-DF2). VASP 6.6.1 repeated the main single points at 600 eV, from two starts of the spins and with a free moment. Its slabs had real-space projectors, and each of their starts began with a rough run in RPBE. In at least one of VASP's single points the second start didn't finish, so the first was taken. The free adsorbate is in a box, at Γ with 0.01 eV of smearing. Our DFT code's cutoffs are the middle of a smooth edge, and its single points have its search for lower electronic states. Its runs with the adsorbate are spin-polarised, with a free moment.", "slab": "The slab was cut from the bulk crystal, with 4 atomic layers. The lowest 2 are held at the bulk's places. Its cell has 52 Ti and 52 N, and one adsorbate on one side, which is 0.86 per nm².", "search": "The learned potential PET-MAD with D3 and another learned potential proposed poses from 208 starts and 48 further moves. DFT took a few steps in 5 trials, and went on to relax 1. The search was for the whole molecule, and didn't look for its reactions, whose products may lie much lower. Starts were put in contact, so a barrier may lie between the gas and a structure here.", "known_errors": "Against 5 measured energies of small molecules on RuO₂, IrO₂ and TiN, r²SCAN+rVV10 failed our check. It missed them by 0.47 eV on average (41% of their mean), mostly binding too strongly. The other methods' errors in the energies were 31% in rev-vdW-DF2, 17% in vdW-DF2 and 36% in RPBE. None of those adsorbates had I or Ti. Against the RPA on its own structures, on Cu, Ru, Mo and TiN, r²SCAN+rVV10 bound molecules more strongly by 0.42 eV on average (44%, in 38 cases), and atoms and radicals by 0.45 eV (12%, in 17). rev-vdW-DF2 did so by 21% and 13%. In 70 random cases, two searches that were at least as thorough as this one differed by over 0.05 eV in five (by up to 1.2 eV, or about 50%), and in a sixth only one of them found a minimum with the molecule whole. So a lower structure is missed in a few per cent or more. In 25 cases, 1.3 to 2 times the area moved the energy by 0.02 eV on average (1%), and 0.19 at most. On ten metallic faces two more held layers moved CO's and O's energies by 0.06 eV on average (2%), and by 0.13 at most. ", "doubts": ["Some of these results are doubtful; see the notes after them."], "adsorption_energy_eV": {"r²SCAN+rVV10": -4.49, "rev-vdW-DF2": -3.87, "vdW-DF2": -2.98, "r²SCAN+rVV10 in VASP": -4.43}, "agreement": "The 3 functionals agree on the sign. They span 1.51 eV, or 34% of r²SCAN+rVV10's value.", "log10_of_the_desorption_rate_per_s": {"about": "Only an estimate, which takes the binding energy for the barrier. Its prefactor of 1e16 per second is assumed, and could be off by two or three powers of ten. Each 0.1 eV of error in the energy is about another, and r²SCAN+rVV10 mostly binds too strongly, so the true rate is probably higher, and may lie outside the range. A reaction may come first.", "150 °C": {"r²SCAN+rVV10": -37, "range_over_the_functionals": [-37, -19]}, "300 °C": {"r²SCAN+rVV10": -23, "range_over_the_functionals": [-23, -10]}}, "in_r²SCAN+rVV10": {"geometry": {"about": "A bond here is a distance within 0.4 Å of the sum of two covalent radii, or 0.3 Å with H.", "binding": "Its Ti is bonded to 1 N of the surface; 4 of its I are each bonded to 1 Ti of the surface.", "bonds_to_the_surface": {"adsorbate Ti (which had bonds to 4 I) to surface N (which had bonds to 5 Ti)": {"ang": [1.99], "bond_index_ICOBI": [0.77]}, "adsorbate I (which had bonds to 1 Ti) to surface Ti (which had 5 N among its neighbours)": {"ang": [2.89, 2.89, 2.89, 2.89], "bond_index_ICOBI": [0.41, 0.41, 0.41, 0.41]}}, "height_of_its_lowest_Ti_over_the_outermost_N_and_Ti_ang": 2.24, "its_most_changed_bonds_free_and_adsorbed_ang": {"I–Ti": [[2.542, 2.793], [2.542, 2.793], [2.542, 2.793], [2.542, 2.793]]}, "largest_move_in_the_slab_but_for_H_ang": {"Ti": 0.22}, "shortest_distance_to_its_periodic_images_ang": 5.53}, "parts_of_the_energy_eV": {"straining_the_slab": 1.05, "straining_the_adsorbate": 2.84, "between_its_periodic_images_without_the_slab": -0.02, "joining_the_two_in_those_shapes": -8.36}, "rVV10's_term_within_the_whole_eV": -0.96, "bader_charges_e": {"net_on_the_adsorbate's_atoms": -0.9, "at_its_closest_bonds_before_and_after": {"adsorbate Ti (which had bonds to 4 I)": [1.68, 1.52], "surface N (which had bonds to 5 Ti)": [-1.78, -1.91], "adsorbate I (which had bonds to 1 Ti)": [-0.42, -0.6], "surface Ti (which had 5 N among its neighbours)": [1.84, 1.82]}}, "dipole_of_the_free_adsorbate_debye": 0.01, "work_function_clean_and_covered_eV": [2.78, 4.37], "d_band_centre_of_the_clean_site_from_the_fermi_level_eV": {"Ti": 0.83}, "moments_muB": {"free_adsorbate": 0.0, "clean_slab": 0.0, "slab_with_the_adsorbate": 0.93, "of_which_on_the_adsorbate_by_hirshfeld": 0.93}, "vibrations": {"about": "Harmonic and unscaled. The slab is fixed but for atoms bonded to the adsorbate (unless 6.5 or more times as heavy as their partner), so some modes are partly the slab's. The zero-point change is with all of it fixed. The adsorbed list has only modes with over 12% of their kinetic energy on the adsorbate, so it may lack the Ti–N and I–Ti stretching against the surface, in which mostly the slab's lighter atom moves. Modes against the surface are rough, and those under 100 cm⁻¹ aren't listed.", "free_per_cm": [330, 329, 329, 162], "adsorbed_per_cm": [528, 278, 278, 258, 234, 234, 212, 106, 105], "change_of_zero_point_energy_on_adsorption_eV": 0.02}, "structure": {"about": "In Å, from the slab's nearest atom, with z along the outward normal.", "cell_ang": [[10.77, 0.0, 0.0], [0.0, 10.77, 0.0], [0.0, 0.0, 27.0]], "adsorbate": ["Ti 0.00 0.00 1.99", "I 2.67 0.51 2.65", "I 0.52 -2.67 2.65", "I -0.51 2.67 2.65", "I -2.67 -0.51 2.65"], "nearest_atoms_of_the_slab": ["N 0.00 0.00 0.00", "Ti 2.15 0.42 -0.19", "Ti -0.42 2.15 -0.19", "Ti 0.42 -2.15 -0.19", "Ti -2.15 -0.42 -0.19", "N -4.18 -0.84 -0.25", "N 4.18 0.84 -0.25", "N 0.84 -4.18 -0.25", "N -0.84 4.18 -0.25", "N -2.51 1.67 -0.24", "N 1.67 2.51 -0.24", "N 2.51 -1.68 -0.24", "N -1.67 -2.51 -0.24"]}}, "as_the_other_functionals_relaxed_it": {"rev-vdW-DF2": {"lattice_longer_by_percent": 0.1, "bond_from_its_Ti_to_N_ang": 1.97}, "vdW-DF2": {"lattice_longer_by_percent": 2.5, "bond_from_its_Ti_to_N_ang": 2.0}}, "orbital_levels_from_the_vacuum_eV": {"about": "An empty level within 1.2 eV of the vacuum is left out.", "r²SCAN+rVV10": {"free_adsorbate": {"highest_filled": -7.0, "lowest_empty": -4.37}}}, "notes_on_the_results": {"doubts": ["In rev-vdW-DF2, our DFT code gave the warning unconfirmed_state for the slab with the adsorbate."]}, "runs_below": "They are those on the slab with its adsorbate, and any that ran out of memory. The references' had like inputs, and are left out with their warnings. The first steps were stopped after six on purpose, which our DFT code can call a failure.", "run_times": ["relaxations with a learned potential, and not DFT (109 atoms): 18 s on one shared H100.", "search for poses with the learned potential PET-MAD-S 1.6.0 and D3 (109 atoms): 508 s on 16 vCPUs (Intel Xeon).", "r²SCAN+rVV10 first steps from several poses in our DFT code, 2 runs (109 atoms): 305 to 874 s each on 8 vCPUs (AMD EPYC).", "r²SCAN+rVV10 forces at displaced structures, for vibrations, in our DFT code (109 atoms): 3,611 s on 8 vCPUs (AMD EPYC).", "r²SCAN+rVV10 single point in our DFT code (109 atoms): 1,021 s on 16 vCPUs (AMD EPYC).", "r²SCAN+rVV10 relaxation in our DFT code (109 atoms): 295 s on 8 vCPUs (AMD EPYC).", "run in our DFT code that needed more memory: 560 s on 16 vCPUs (AMD EPYC).", "r²SCAN+rVV10 single point in our DFT code (109 atoms): 1,216 s on 32 vCPUs (Intel Xeon).", "run in our DFT code that needed more memory, 3 runs: 160 to 7,799 s each on 8 vCPUs (AMD EPYC).", "rev-vdW-DF2 relaxation in our DFT code (109 atoms): 597 s on 8 vCPUs (AMD EPYC).", "rev-vdW-DF2 single point in our DFT code (109 atoms): 674 s on 16 vCPUs (AMD EPYC).", "vdW-DF2 relaxation in our DFT code (109 atoms): 195 s on 16 vCPUs (AMD EPYC).", "vdW-DF2 single point in our DFT code (109 atoms): 372 s on 32 vCPUs (Intel Xeon).", "r²SCAN+rVV10 forces at displaced structures, for vibrations, in our DFT code (109 atoms): 4,508 s on 16 vCPUs (AMD EPYC)."]}